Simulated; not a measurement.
{"formula": "Pd12PtCu3", "space_group": "P4/mmm", "property": "Bader charges", "method": {"name": "r²SCAN, with Bader's analysis of the density", "program": "our DFT code", "known_error": "In our tests on over 100 crystals, our DFT code's and VASP's mean charges of an element differed by 0.01 e in the median, and by about 0.3 e at most, in perchlorates, where our DFT code's match a calculation with all the electrons."}, "notes": ["Sites are numbered by element in the order of the structure's list, and are given only where an element's atoms differ by 0.05 e or more.", "A Bader charge is not an oxidation state: in a salt it's usually smaller, and in an alloy it also counts how the atoms share the space.", "Our own script averages the atoms' charges, and gives any maximum of the density on a bond between two like atoms of a non-metal or metalloid to those atoms.", "Electrons between the atoms, as in an electride, count as an atom's unless the density has a maximum there.", "The values leave out spin–orbit coupling.", "The remaining notes are on the crystal's structure and ground state.", "The magnetic orders were compared without spin–orbit coupling, which is strong on Pt, and can change which is lowest."], "caution": "The crystal's structure or ground state is in some doubt; see the notes after the results.", "structure": {"cell": {"a": 3.862, "c": 15.409}, "sites": [["Pd", "1a", 0, 0, 0], ["Pd", "1b", 0, 0, 0.5], ["Pd", "2g", 0, 0, 0.2536], ["Pd", "4i", 0, 0.5, 0.1297], ["Pd", "4i", 0, 0.5, 0.3767], ["Pt", "1c", 0.5, 0.5, 0], ["Cu", "1d", 0.5, 0.5, 0.5], ["Cu", "2h", 0.5, 0.5, 0.2533]], "relaxed_in": "r²SCAN", "starting_structure": "a calculated one from the Alexandria database"}, "values": {"mean_charges_e": {"Pd": -0.06, "Pt": -0.21, "Cu": 0.31}, "charges_of_unlike_sites_e": {"Pd1": 0.05, "Pd2": -0.1, "Pd3": -0.09, "Pd4": -0.02, "Pd5": -0.1}, "mean_basin_volumes_Å3": {"Pd": 15.0, "Pt": 16.7, "Cu": 11.2}}, "ground_state": {"method": "r²SCAN", "program": "our DFT code", "energy_above_hull_meV_per_atom": 10, "magnetic_order": "ferromagnetic", "kind_of_order_is_decided_in_this_method": false}, "notes_on_the_results": {"notes": ["The remaining notes are on the crystal's structure and ground state.", "The magnetic order is undecided, since the lowest states are too close to rank with confidence. DFT often gives a metal weak moments that the real one lacks, so this one's may not be real.", "Spin–orbit coupling takes the ground state's largest spin moment from 0.35 to 0.20 μB."]}, "run_times": {"this_property": ["Our DFT code, r²SCAN single point with Bader charges (16 atoms, 1,152 k-points, spin-polarised): 2.7 min on 16 vCPUs (AMD EPYC)."]}}